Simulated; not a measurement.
{"material": "I4₁/amd ZrSiO₄(110) on Im-3m Mo(110)", "what": "A dielectric film's permittivity, and the inverse capacitance of its ideal interface, calculated in r²SCAN+rVV10", "check_against_measurements": "The interface capacitance from this method failed its check against measurements, so it is only an ideal, abrupt interface's and shouldn't be taken for a real device's. On six measured capacitors it did worse than guessing, being about 60 m²/F too low for two of amorphous Al₂O₃, for which sapphire stood in, and from 7 too low to 9 too high for the others. The permittivities were far better than guessing, but also missed the bars that were set beforehand: the static one through a few crystals with soft modes, and the electronic one narrowly.", "cell": {"method": "Both lattices are from r²SCAN+rVV10 in VASP, and the electrode is strained to fit the film. This is the pair's smallest fit, whose faces needn't be those that would grow. The learned potential PET-MAD, with D3's dispersion, relaxed 32 placings and chose the endings and how the two lie. r²SCAN+rVV10 in our DFT code then relaxed the stack to 0.01 eV/Å, within any symmetry that it nearly had, and with the electrode's last 3 Å held where that potential left it. The DFT runs have no spin. It wasn't searched for unstable modes, and nothing tests whether the two would react.", "film": {"bulk_lattice_lengths_A": [6.605, 6.605, 5.99], "atoms": 60, "thickness_between_outer_atoms_A": 22.8, "plane_at_the_interface_before_relaxing": "2 O"}, "electrode": {"bulk_lattice_lengths_A": [3.149, 3.149, 3.149], "atoms": 20, "thickness_between_outer_atoms_A": 8.8, "plane_at_the_interface_before_relaxing": "4 Mo", "strain_in_the_plane": "+4.9% and −4.9%"}, "shortest_distance_across": "2.19 Å, from the electrode's Mo to the film's O"}, "definitions": "The permittivity is along the film's normal. For a film of thickness t, 1/C per area is t/(ε ε₀) plus this one interface's inverse capacitance, and a capacitor's other interface adds its own. t counts from where the film would begin if all its atoms had the density of its middle, and each Å by which that plane is moved into the film adds 11.29/ε m²/F. A negative value only means that the film acts thinner than t. The added oxide thickness is the same quantity in Å of SiO₂. The electrode's imperfect screening is included. A small part of that, the Fermi level's rise within its bands, was worked out from its levels outside the program. Here t counts from 1.45 Å above the electrode's highest atom. Our DFT code's own output counts t from the input's dielectric_boundary, midway between the two sides, and lacks that small part, so it prints another value.", "with_relaxed_ions": {"method": "r²SCAN+rVV10, on 5×5 k-points with 0.15 eV of Gaussian smearing. A charged sheet over the film draws in 3×10¹² electrons per cm², and the values come from a straight line through the potential's change in the film. The ions relax in its field, at 0 K, with the film free along its normal and in shear but clamped in its plane. Constant forces cancel those that the first relaxation left.", "program": "Our DFT code (PAW, 500 eV)", "known_error": "The permittivity was a median of 4% from measurements at room temperature, on 39 crystals, but four of the five measured above 30 came out 18 to 110% too high. The inverse capacitance failed its check, and in trials on about 40 stacks a thicker film, a tighter relaxation or an electrode's finer k-mesh moved it by up to 0.8 m²/F, but for one that then fell into another structure.", "errors_from_the_lines_bend_and_any_leak_alone": {"permittivity": 0.007, "inverse_capacitance_m2_per_F": 0.006}, "static_permittivity": 12.4, "inverse_interface_capacitance_m2_per_F": 0.1, "added_oxide_thickness_A": 0.0}, "with_frozen_ions": {"method": "r²SCAN+rVV10, on 5×5 k-points with 0.15 eV of Gaussian smearing. A charged sheet over the film draws in 3×10¹² electrons per cm², and the values come from a straight line through the potential's change in the film. The ions are frozen.", "program": "Our DFT code (PAW, 500 eV)", "known_error": "The permittivity was 5% too high on average, against 36 measured crystals. This inverse capacitance wasn't compared with measurements. A k-mesh twice as fine moved it by up to 0.3 m²/F on ten electrodes. VASP repeated it within 0.5 on five of the six stacks that had a value in both codes.", "errors_from_the_lines_bend_and_any_leak_alone": {"permittivity": 0.004, "inverse_capacitance_m2_per_F": 0.03}, "electronic_permittivity": 3.83, "inverse_interface_capacitance_m2_per_F": -1.6, "added_oxide_thickness_A": -0.5}, "bulk_crystal": {"method": "The dielectric response of the film's bulk crystal in r²SCAN+rVV10, along the film's normal, at 0 K and in a fixed cell", "program": "our DFT code", "known_error": "Against measurements, the electronic value was 5% too high on average (41 crystals). The static one was a median of 5% off (43), but up to 60% too high where a mode is soft, and over three times too high in rutile.", "pressure_at_this_lattice_GPa": -0.2, "static_permittivity": 12.5, "electronic_permittivity": 3.83}, "structure": {"about": "As relaxed above. The first 60 atoms are the film's.", "cell_in_the_plane_A": [[5.548, 0.0], [-2.315, 5.042]], "symbols": "O O Zr Si O O O O Zr Si O O O O Zr Si O O O O Zr Si O O O O Zr Si O O O O Zr Si O O O O Zr Si O O O O Zr Si O O O O Zr Si O O O O Zr Si O O Mo Mo Mo Mo Mo Mo Mo Mo Mo Mo Mo Mo Mo Mo Mo Mo Mo Mo Mo Mo", "positions_A": "0.27 3.62 39.34; 2.96 1.43 39.34; 4.39 2.52 38.32; 0.46 5.04 38.55; -0.89 4.74 37.60; 4.12 0.30 37.60; 2.94 2.95 36.91; 0.29 2.10 36.91; 0.00 0.00 36.08; 1.62 2.52 36.06; 1.47 3.89 35.20; 1.76 1.16 35.20; 4.53 1.16 34.61; -1.30 3.89 34.61; 0.46 5.04 33.74; -1.16 2.52 33.74; 3.09 2.09 32.88; 0.14 2.96 32.88; 1.30 0.44 32.26; 1.93 4.61 32.26; 1.62 2.52 31.40; -2.32 5.04 31.40; -0.15 1.37 30.54; 3.38 3.68 30.54; 0.60 3.68 29.93; 2.63 1.37 29.93; -1.16 2.52 29.07; 0.46 5.04 29.07; -0.85 4.61 28.21; 4.08 0.44 28.21; 2.92 2.96 27.59; 0.31 2.08 27.59; -2.32 5.04 26.73; 1.62 2.52 26.73; 1.47 3.89 25.87; 1.76 1.16 25.87; 4.54 1.16 25.26; -1.31 3.89 25.26; 2.77 0.00 24.40; -1.16 2.52 24.40; 3.09 2.08 23.54; 0.14 2.96 23.54; 1.30 0.44 22.93; 1.93 4.60 22.93; 1.62 2.52 22.07; -2.32 5.04 22.07; -0.15 1.37 21.21; 3.38 3.68 21.21; 0.61 3.68 20.59; 2.62 1.37 20.59; 4.39 2.52 19.73; 0.46 5.04 19.72; -0.82 4.58 18.85; 4.05 0.47 18.85; 2.91 2.98 18.27; 0.32 2.07 18.27; 3.23 5.04 17.42; 1.62 2.52 17.41; 1.41 3.91 16.56; 1.82 1.13 16.56; 2.42 3.78 6.00; 5.55 0.00 8.11; 2.42 3.79 10.34; 0.00 0.00 12.57; 2.54 3.72 14.69; -0.35 3.78 6.00; 2.77 0.00 8.11; -0.36 3.79 10.35; 2.77 0.00 12.58; -0.27 3.77 14.77; 3.58 1.26 6.00; 4.39 2.52 8.11; 3.59 1.26 10.35; -1.16 2.52 12.57; 3.50 1.28 14.77; 0.81 1.26 6.00; 1.62 2.52 8.11; 0.81 1.26 10.34; 1.62 2.52 12.54; 0.69 1.32 14.69"}, "run_times": ["structure search with the learned potential PET-MAD and D3 (80 atoms): 115 s on 16 vCPUs (Intel Xeon).", "r²SCAN+rVV10 relaxation of the stack in our DFT code (80 atoms): 185 s on 16 vCPUs (AMD EPYC).", "r²SCAN+rVV10 gating of the stack with frozen ions in our DFT code (80 atoms): 275 s on 16 vCPUs (AMD EPYC).", "r²SCAN+rVV10 gating of the stack with relaxed ions in our DFT code (80 atoms): 870 s on 16 vCPUs (AMD EPYC).", "r²SCAN+rVV10 dielectric response of the bulk crystal in our DFT code (12 atoms): 70 s on 16 vCPUs (Intel Xeon)."]}